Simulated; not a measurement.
{"formula": "SF6", "space_group": "C2/m", "property": "point defect", "of": {"defect": "F vacancy", "site_is_one_of": [["F", "4i", 0.0705, 0, 0.2917], ["F", "4i", 0.2533, 0, 0.6493], ["F", "4i", 0.4104, 0, 0.1906], ["F", "8j", 0.0666, 0.1393, 0.876], ["F", "8j", 0.1063, 0.3607, 0.4019], ["F", "8j", 0.23, 0.3607, 0.7584]]}, "method": {"name": "HSE06 supercell at one k-point, with the atoms held where r²SCAN+rVV10 left them after a search in PBEsol, and corrected for its size", "program": "VASP 6.6.1, with our DFT code for the band gap and the permittivities, and pydefect 0.10.1 for the correction", "known_error": "Seven anion vacancies' levels were 0.5 eV from measured ones on average."}, "notes": ["The remaining notes are on the crystal's structure and ground state.", "In a crystal of molecules, the gap in r²SCAN+rVV10 was typically 35 to 45% narrower than by G₀W₀ in our tests."], "caution": "Some of these results are doubtful; see the notes after them.", "structure": {"cell": {"a": 13.445, "b": 7.991, "c": 4.643, "beta": 95.78}, "sites": [["S", "2a", 0, 0, 0], ["S", "4i", 0.3319, 0, 0.42], ["F", "4i", 0.0705, 0, 0.2917], ["F", "4i", 0.2533, 0, 0.6493], ["F", "4i", 0.4104, 0, 0.1906], ["F", "8j", 0.0666, 0.1393, 0.876], ["F", "8j", 0.1063, 0.3607, 0.4019], ["F", "8j", 0.23, 0.3607, 0.7584]], "relaxed_in": "r²SCAN+rVV10", "starting_structure": "a measured one from the Crystallography Open Database"}, "values": {"host_band_gap_eV": 9.19, "stable_charges": [1, 0, -1], "transition_levels": [{"charges": "+1/0", "above_valence_band_eV": 3.44, "below_conduction_band_eV": 5.75}, {"charges": "0/-1", "above_valence_band_eV": 6.79, "below_conduction_band_eV": 2.4}]}, "ground_state": {"method": "r²SCAN+rVV10", "program": "our DFT code", "energy_above_hull_meV_per_atom": 0, "magnetic_order": "none"}, "notes_on_the_results": {"notes": ["Charges from +1 to −1 were calculated, in a supercell of 126 atoms whose images lie 11.6 Å apart. There, at one k-point, VASP relaxed seven defect structures with PBEsol, and then, with r²SCAN+rVV10, the best at each charge that the defect held. A relaxation stops, often at its first step in the second functional, once it is predicted to gain under 4 meV more in the first or 8 meV in the second, and that gain is counted. One that runs out of steps may have up to 50 meV left. The size correction (after Kumagai and Oba) uses a static permittivity of 2.5. Of the six sites that F has, only three were calculated.", "VASP then ran HSE06 on three of the defect's structures and on the perfect cell, with the atoms held. Those are the states that were stable in r²SCAN or might become so, and the hybrid hasn't tested any other charge. The valence-band top is the perfect cell's highest level, moved by r²SCAN's step from its k-point to the true top, and the gap of 9.2 eV is HSE06's by our DFT code.", "As the Fermi level rises through the gap, the defect's charge goes from +1 to 0, then −1. (+1/0) lies 3.44 eV above the valence-band top and 5.75 eV below the conduction-band bottom. (0/−1) lies 6.79 eV above the valence-band top and 2.40 eV below the conduction-band bottom.", "Counting from the valence-band top, the study from r²SCAN+rVV10's energies, in the same gap, has (+1/0) at 3.19 eV; (0/−1) at 6.62 eV.", "At a charge of +1, its nearest S (at first 1.57 Å away) moves about 0.2 Å outwards. At a charge of 0, with one unpaired electron and 99% of the atoms' spin on one S and four F, its nearest S (at first 1.57 Å away) moves by under 0.05 Å on average. At a charge of −1, its nearest S (at first 1.57 Å away) moves about 0.15 Å inwards.", "At a charge of −1, HSE06 leaves a force of 0.8 eV/Å, net of any in the perfect cell, on an atom, so that state might gain up to some tenths of an eV by relaxing.", "It didn't settle on every site, so a lower one may have been missed.", "HSE06 often makes so wide a gap too narrow, by a few tenths of an eV or, in the widest, by over 2 eV, so levels may lie further from one edge or both than is given, and one just inside the true gap may be missed.", "The remaining notes are on the crystal's structure and ground state.", "Its volume ends 7% smaller than in the measured structure from which it began. The calculation leaves out thermal and zero-point expansion."]}, "run_times": {"this_property": ["Our DFT code, r²SCAN single point (21 atoms, 36 k-points): 7 s on 4 vCPUs (Intel Xeon).", "Our DFT code, r²SCAN single point (21 atoms, 144 k-points): 12 s on 16 vCPUs (Intel Xeon).", "Our DFT code, r²SCAN single point with band energies, 2 runs (21 atoms): 8 s (105 k-points, bands at 4 k-points) and 10 s (36 k-points, bands at 92 k-points) on 16 vCPUs (Intel Xeon).", "Our DFT code, r²SCAN single point with band energies (21 atoms, 36 k-points, bands at 30 k-points): 13 s on 4 vCPUs (Intel Xeon).", "Our DFT code, HSE06 single point with band energies (21 atoms, 36 k-points, bands at 1 k-point): 2.3 min on 16 vCPUs (Intel Xeon).", "Our DFT code, r²SCAN DFPT Γ-point phonons, permittivity and Born charges with their ground state (21 atoms, 36 k-points): 4.9 min on 16 vCPUs (Intel Xeon).", "pydefect, finite-size charge corrections, 6 runs: 2 to 3 s each on 4 vCPUs (AMD EPYC), summing to 14 s.", "Its runs, timed or not, include those on the perfect crystal, and the semilocal search for the defect's structures."]}}